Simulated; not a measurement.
{"formula": "Ti3Fe4Si4", "space_group": "Immm", "property": "electric field gradients and quadrupole couplings", "method": {"name": "r²SCAN", "program": "dft", "known_error": "In our tests on 74 crystals, none a known magnet or with a U, 83 quadrupole couplings lay typically 10% from the measured ones, but small ones can be far off, and in four salts with nearly degenerate d orbitals Fe's Mössbauer splittings were mostly 1.6 to 3 times too large."}, "notes": ["The gradients are for atoms at rest. Vzz is the tensor's principal value of largest size. A coupling is the size of eQVzz/h, for the isotope's tabulated quadrupole moment Q (Stone, IAEA, INDC(NDS)-0833, 2021). A site's number counts its element's sites in the structure's order.", "The gradients are those of the magnetic state, whose order, uneven filling of the orbitals or slight distortion can give a site a gradient or an asymmetry that the structure's symmetry forbids. Where it makes a site's atoms differ, the largest is given. An NQR line leaves out the hyperfine field of that order, which would split it.", "The remaining notes are on the crystal's structure and ground state.", "r²SCAN puts the magnetic metals Cr, Fe and Co too low in energy beside many of their compounds, so one that has been made can seem unstable, most of all where that element is among its competing phases.", "r²SCAN can give a metal moments that are too large, or that the real one lacks, and can choose the wrong order."], "caution": "Some of these results are doubtful; see the notes after them.", "structure": {"cell": {"a": 3.475, "b": 6.714, "c": 12.56}, "sites": [["Ti", "2a", 0, 0, 0], ["Ti", "4j", 0.5, 0, 0.3794], ["Fe", "8l", 0, 0.296, 0.326], ["Si", "4h", 0, 0.1882, 0.5], ["Si", "4i", 0, 0, 0.2213]], "relaxed_in": "r²SCAN", "starting_structure": "a guess, made by putting other elements into a known structure and scaling its cell"}, "values": {"sites": {"Ti1": {"Vzz_1e21_V_per_m2": 2.09, "asymmetry": 0.24, "Vzz_axis": "along b", "isotope": "49Ti", "quadrupole_coupling_size_MHz": 12.5, "highest_NQR_line_MHz": 2.66}, "Ti2": {"Vzz_1e21_V_per_m2": 1.47, "asymmetry": 0.99, "isotope": "49Ti", "quadrupole_coupling_size_MHz": 8.76, "highest_NQR_line_MHz": 1.68}, "Fe": {"Vzz_1e21_V_per_m2": -3.67, "asymmetry": 0.46}, "Si1": {"Vzz_1e21_V_per_m2": -3.71, "asymmetry": 0.71}, "Si2": {"Vzz_1e21_V_per_m2": 1.57, "asymmetry": 0.67}}}, "ground_state": {"method": "r²SCAN", "program": "dft", "energy_above_hull_meV_per_atom": 77, "magnetic_order": "antiferromagnetic"}, "notes_on_the_results": {"notes": ["At Fe, Si1 and Si2, a coarser mesh of k-points may change the gradient by up to a quarter, or by 0.04 × 10²¹ V/m² where it is small.", "Where the asymmetry is near 1, Vzz's sign and axis say little.", "The remaining notes are on the crystal's structure and ground state.", "Against the structure on which the magnetic orders were first compared, the lowest one's relaxation strains the crystal by up to 3.1%."]}, "run_times": {"this_property": ["r²SCAN single point with electric field gradients, 2 runs (11 atoms, spin-polarised): 59 s (648 k-points) and 77 s (1,296 k-points) on 16 vCPUs (AMD EPYC)."]}}